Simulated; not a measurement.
{"formula": "TlPbSeI", "space_group": "R3m", "property": "refractive index and optical absorption", "method": {"name": "r²SCAN with spin–orbit coupling, by independent particles, with the shift that would give HSE06's gap without the coupling, and without excitons, local fields or phonons", "program": "dft", "known_error": "In our tests it missed 15 measured gaps of compounds of Tl, Pb or Bi by 0.4 eV on average, mostly too low, and eight refractive indices were 4% too high."}, "notes": ["Each transition is smeared by 0.1 eV, which limits how well an onset is placed.", "In our tests on five halides of Tl or Pb, HSE06's gap with the coupling was 0.4 to 1.0 eV narrower than the measured one.", "The remaining notes are on the crystal's structure and ground state.", "Without spin–orbit coupling, the gap in r²SCAN+rVV10 of a compound of Pb, Bi or Po can be far wider than the real one, as it is in PbTe and Bi₂Te₃.", "With spin–orbit coupling a gap in r²SCAN+rVV10 is usually too narrow, so it needn't be nearer the real one than the gap without."], "caution": "Some of these results are doubtful; see the notes after them.", "values": {"refractive_index_at_long_wavelengths": 3.16, "electronic_permittivity": 10.0, "refractive_index_at_589_nm": 3.82, "refractive_index_at_589_nm_by_polarisation": {"across c": 3.78, "along c": 3.92}, "birefringence_at_long_wavelengths": 0.15, "birefringence_at_589_nm": 0.144, "abbe_number": null, "onset_of_direct_absorption_at_1_per_μm_eV": 1.26, "onset_above_band_gap_eV": 0.36, "onset_of_direct_absorption_at_10_per_μm_eV": 1.96, "direct_absorption_at_589_nm_per_μm": 14, "efficiency_of_an_ideal_solar_cell_0.5_μm_thick_by_direct_absorption_percent": 21.8}, "structure": {"cell": {"a": 4.413, "c": 24.715}, "sites": [["Tl", "3a", 0, 0, 0], ["Pb", "3a", 0, 0, 0.1916], ["Se", "3a", 0, 0, 0.5869], ["I", "3a", 0, 0, 0.7675]], "relaxed_in": "r²SCAN+rVV10", "starting_structure": "a calculated one from the Alexandria database"}, "ground_state": {"method": "r²SCAN+rVV10", "program": "dft", "energy_above_hull_meV_per_atom": 54, "magnetic_order": "none"}, "notes_on_the_results": {"notes": ["Every transition is moved up by 0.15 eV, which without the coupling would make the least direct gap 1.58 eV, as in HSE06. The coupling narrows r²SCAN's least direct gap by 0.53 eV, to 0.91 eV, which the shift makes 1.05 eV. It narrows r²SCAN's band gap by 0.40 eV, and the same change turns the 1.30 eV in HSE06 into 0.90 eV.", "Some polarisation reaches 1 per μm at 1.21 eV, and at 1.42 eV all of them do, a spread of 0.22 eV. By axis, it is first reached at 1.21 eV across c and 1.42 eV along c.", "Up to 8 eV, the mean ε₂, smoothed by 0.1 eV, has a peak of 16 at 3.5 eV.", "Light of 589 nm lies above the direct gap, so the index there is the real part of a complex one, which we haven't tested and which can change fast with the wavelength. The mean index rises by 0.1991 from 656 to 486 nm, for an Abbe number of 14.2, which doesn't count, since the crystal absorbs at or near those wavelengths.", "Sunlight (AM1.5G) offers 52.1 mA/cm² above the band gap of 0.90 eV, of which a film 500 nm thick on a mirror, with no reflection at its front, absorbs 39.0 by direct transitions. With only the radiative loss of a perfect absorber with that gap, a film's efficiency would be 21.8%.", "Without the coupling, by the same functional and shift, absorption would reach 1 per μm at 1.90 eV, which is 0.60 eV above its band gap of 1.30 eV; the spread between polarisations would be 0.21 eV; at 589 nm the absorption would be 4.7 per μm and the index 3.55; a film's efficiency would be 17.9%."]}, "run_times": {"this_property": ["r²SCAN single point, 2 runs (4 atoms): 7 s (75 k-points) and 16 s (338 k-points) on 4 vCPUs (Intel Xeon).", "r²SCAN single point with band energies, 2 runs (4 atoms, 75 k-points): 8 s (bands at 8 k-points) and 13 s (bands at 51 k-points) on 4 vCPUs (Intel Xeon).", "HSE06 single point with band energies (4 atoms, 108 k-points, bands at 3 k-points): 24 s on 16 vCPUs (Intel Xeon).", "r²SCAN+SOC single point with band energies (4 atoms, 75 k-points, with a search for the band edges over many further k-points): 10 s on 16 vCPUs (Intel Xeon).", "r²SCAN+SOC single point with independent-particle optics (4 atoms, 256 k-points, 16,384-point k-mesh for the optics, 110 bands): 6.9 min on 16 vCPUs (Intel Xeon).", "r²SCAN single point with independent-particle optics (4 atoms, 256 k-points, 16,384-point k-mesh for the optics, 55 bands): 90 s on 16 vCPUs (Intel Xeon).", "r²SCAN single point with independent-particle optics (4 atoms, 196 k-points, 55 bands, k·p interpolation between the k-points): 35 s on 4 vCPUs (Intel Xeon).", "Together these used 2.5 vCPU-hours."]}}